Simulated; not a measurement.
{"formula": "FeSiO3", "space_group": "Pbca", "property": "band gap and magnetic moments under pressure", "method": {"name": "r²SCAN+U (U = 2.5 eV on Fe), from cells of slightly less and more volume with the shape and atoms relaxed, at 0 K", "program": "dft", "known_error": "In our tests of r²SCAN on nine mostly stiff crystals without moments, the gap's dE/d ln V was on average 1.0 eV from the measured one and its dE/dP 7 meV per GPa, though a soft crystal's error per GPa can be many times that, and those tests say nothing of a magnet's slopes."}, "notes": ["The remaining notes are on the crystal's structure and ground state.", "The measured crystal that matches it was made under high pressure, and may be only metastable at normal pressure.", "In our tests on oxides, the gap in r²SCAN with a U missed measured ones by 0.5 eV on average, and was about as often too wide as too narrow.", "r²SCAN+U can choose the wrong magnetic order, or give one to a crystal that really has none."], "caution": "Some of these results are doubtful; see the notes after them.", "values": {"gap_slope_with_pressure_meV_per_GPa": -6.6, "gap_slope_with_log_volume_eV": 0.6, "least_direct_gap_slope_with_log_volume_eV": 0.6, "log_moment_slope_with_log_volume": 0.02, "hydrostatic_bulk_modulus_GPa": 90.9}, "measured": ["Measured: bulk modulus 101 GPa (ferrosilite (orthopyroxene)).", "Measured: bulk modulus 101 GPa (ferrosilite, 298 K, adiabatic, Voigt-Reuss-Hill average).", "Measured: bulk modulus 101 GPa (ferrosilite (orthorhombic pyroxene), single crystal, 298 K, adiabatic)."], "structure": {"cell": {"a": 5.258, "b": 18.475, "c": 9.092}, "sites": [["Fe", "8c", 0.1261, 0.1246, 0.1551], ["Fe", "8c", 0.1297, 0.1226, 0.5126], ["Si", "8c", 0.049, 0.7265, 0.6609], ["Si", "8c", 0.2151, 0.0262, 0.8337], ["O", "8c", 0.0381, 0.6863, 0.1587], ["O", "8c", 0.0562, 0.6863, 0.504], ["O", "8c", 0.0803, 0.552, 0.7039], ["O", "8c", 0.183, 0.1969, 0.7349], ["O", "8c", 0.1918, 0.5662, 0.9807], ["O", "8c", 0.2174, 0.5617, 0.3348]], "relaxed_in": "r²SCAN+U (U = 2.5 eV on Fe)", "starting_structure": "a measured one from the Crystallography Open Database"}, "ground_state": {"method": "r²SCAN+U", "program": "dft", "energy_above_hull_meV_per_atom": 0, "band_gap_eV": 2.66, "magnetic_order": "antiferromagnetic"}, "notes_on_the_results": {"notes": ["With 2% less and more volume (steps of 0.02 in ln V), and the shape and atoms relaxed, in the same magnetic order, the pressure changes by +2.04 and −1.60 GPa, which is a bulk modulus of 90.9 GPa. Each 1% of volume changes a by 0.41%, b by 0.14% and c by 0.45%.", "The r²SCAN+U gap changes by −9 meV when squeezed and by +15 meV when stretched, so dE/d ln V is 0.60 eV and dE/dP is −6.6 meV per GPa. The two sides differ, so that slope is rough.", "The gap stays direct, so the least direct gap has nearly the same slope.", "The integral of the spin density's size, which is 0.80 μB per atom, changes by −0.03% when squeezed and by +0.03% when stretched, so d ln m/d ln V is 0.02.", "A slope of under 1 eV in the volume is within the method's error, so even its sign is unsure."]}, "run_times": {"this_property": ["r²SCAN+U relaxation in a fixed cell, 8 runs (80 atoms, 40 k-points, spin-polarised): from 4.3 min (4 steps) to 32 min (5 steps) on 16 vCPUs, summing to 2.2 h.", "r²SCAN+U single point with band energies, 3 runs (80 atoms, 40 k-points, spin-polarised): from 1.8 min (bands at 24 k-points) to 5.1 min (bands at 31 k-points) on 16 vCPUs, summing to 12 min.", "Together these used 38 vCPU-hours."]}}